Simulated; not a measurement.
{"formula": "CdI2", "space_group": "P3m1", "property": "Pockels effect", "method": {"name": "r²SCAN perturbation theory for χ⁽²⁾, the Raman tensors and the Born charges, and r²SCAN+rVV10 finite displacements for the vibrations at Γ, in a clamped cell at 0 K and at low optical frequency", "program": "The DFT code, with our own scripts for combining those by Veithen, Gonze and Ghosez's formula", "known_error": "In our tests on ten bulk crystals with gaps over 1.5 eV in r²SCAN, a main entry was typically 16% from the measured one and 0.6 to 1.3 times it, but three or four times off against films of AlN and GaN, and other entries were rougher."}, "notes": ["r is in Voigt's notation, with x along a and z along c. Symmetry gives the entries that aren't listed, and all change sign in the inverted crystal.", "Each largest value is over all polarisations of the light and directions of the field. The field's sense, which isn't given, is the one that makes r positive, and its parts' signs follow that.", "A field E changes the refractive index n by −n³rE/2.", "A direction in square brackets is a lattice vector's.", "The values leave out spin–orbit coupling.", "The remaining notes are on the crystal's structure and ground state.", "The gap of a halide in r²SCAN+rVV10 is typically 25 to 35% too narrow, by our tests.", "With spin–orbit coupling a gap in r²SCAN+rVV10 is usually too narrow, so it needn't be nearer the real one than the gap without."], "values": {"largest_r_pm_per_V": 0.49, "largest_n3r_pm_per_V": 4.98, "largest_n3r_over_the_permittivity_along_the_field_pm_per_V": 0.67, "of_the_largest_r": {"light_polarised": "at θ = 46° from z and φ = −30° from x", "field": "at θ = 55° from z and φ = −30° from x", "electrons_part_pm_per_V": 0.34, "ions_part_pm_per_V": 0.15, "clamped_permittivity_along_the_field": 9.82, "vibrations_that_give_most": [{"frequency_cm-1": 85, "part_pm_per_V": 0.11, "kinetic_energy": "69% on Cd and 31% on I"}, {"frequency_cm-1": 14, "part_pm_per_V": 0.02, "kinetic_energy": "67% on I and 33% on Cd"}, {"frequency_cm-1": 135, "part_pm_per_V": 0.02, "kinetic_energy": "69% on Cd and 31% on I"}]}, "of_the_largest_n3r_over_the_permittivity": {"light_polarised": "at θ = 54° from z and φ = −30° from x", "field": "along [1 −1 1]", "refractive_index": 2.188, "r_pm_per_V": 0.39, "electrons_part_pm_per_V": 0.29, "ions_part_pm_per_V": 0.1, "clamped_permittivity_along_the_field": 6.05, "vibrations_that_give_most": [{"frequency_cm-1": 85, "part_pm_per_V": 0.04, "kinetic_energy": "69% on Cd and 31% on I"}, {"frequency_cm-1": 135, "part_pm_per_V": 0.03, "kinetic_energy": "69% on Cd and 31% on I"}]}, "r_pm_per_V": {"r51": 0.37, "r33": 0.3, "r13": 0.26, "r22": 0.06}, "electrons_parts_pm_per_V": {"r51": 0.26, "r33": 0.2, "r13": 0.22, "r22": 0.0}, "ions_parts_pm_per_V": {"r51": 0.11, "r33": 0.1, "r13": 0.03, "r22": 0.06}, "refractive_indices_for_light_polarised": {"across c": 2.257, "along c": 2.078}}, "measured": ["Measured on CdI2 (phase not stated): refractive index 2.7 (at 600 nm)."], "structure": {"cell": {"a": 4.247, "c": 20.684}, "sites": [["Cd", "1a", 0, 0, 0], ["Cd", "1a", 0, 0, 0.3334], ["Cd", "1b", "1/3", "2/3", 0.6666], ["I", "1a", 0, 0, 0.5835], ["I", "1b", "1/3", "2/3", 0.2503], ["I", "1b", "1/3", "2/3", 0.9169], ["I", "1c", "2/3", "1/3", 0.0832], ["I", "1c", "2/3", "1/3", 0.4165], ["I", "1c", "2/3", "1/3", 0.7498]], "relaxed_in": "r²SCAN+rVV10", "starting_structure": "a calculated one from the Materials Project"}, "ground_state": {"method": "r²SCAN+rVV10", "program": "dft", "energy_above_hull_meV_per_atom": 0, "magnetic_order": "none"}, "notes_on_the_results": {"notes": ["The electrons' response keeps r²SCAN's own gap, which is about 2.7 eV on its k-mesh, though a mesh can miss the band edges. The cell is clamped, as above its acoustic resonances, so the part that a piezoelectric strain adds is left out.", "The product n³r is largest for about the same light and field as r."]}, "run_times": {"this_property": ["r²SCAN DFPT Raman tensors and χ⁽²⁾ with their ground state (9 atoms, 72 k-points, 162-point k-mesh for the density and further k-points of its own for the field's response): 5.8 min on 16 vCPUs (Intel Xeon).", "r²SCAN+rVV10 finite-difference Γ-point phonons with their ground state (9 atoms, 98 k-points): 1.8 min on 16 vCPUs (Intel Xeon).", "r²SCAN DFPT permittivity and Born charges with their ground state (9 atoms, 98 k-points, further k-points of its own for the field's response): 47 s on 16 vCPUs (AMD EPYC).", "Together these used 2.2 vCPU-hours."]}}